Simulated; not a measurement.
{"fragment": "AlHCl2", "formula": "AlHCl2", "face": "Ni₂Al₃(10-11)", "about": "Part of a network of reactions for the thermal atomic layer deposition of Ni2Al3 on itself. The slab was cut from the crystal at rev-vdW-DF2's lattice (a = 4.023, c = 4.895 Å), and is 8.5 Å thick, with its lowest 56% of atoms held and Al outermost. In rev-vdW-DF2 it had the lowest surface energy of 27 endings of 9 low-index faces that aren't polar, each in its smallest cell, at chemical potentials midway between those of the film's equilibria with its two neighbouring solids. In rev-vdW-DF2's tests of this slab with Cl, CO and an adatom, a finer k-mesh than the energies' moved an energy of adsorption by up to 0.01 eV (0.9%), a wider cell (where the site was the same) by 0.01 eV (0.9%), and more held layers by 0.04 eV (2.9%), where the percentages are of those energies' mean size.", "method": "Plane-wave PAW DFT. rev-vdW-DF2 made the structures and vibrations, from starts that learned potentials proposed, and r²SCAN+rVV10, optB88-vdW and RPBE are single points on those structures. optB88-vdW is close kin to rev-vdW-DF2, so their agreement shows little, and RPBE has no dispersion, so it binds large fragments too weakly. A star marks what is adsorbed. Each fragment is alone in its cell on a clean face, where a film that grows is crowded and rough. Energies are electronic, with no zero-point energy unless they say so. The slab is Al60Ni30, with its lowest 50 atoms held, in a cell of 1.21 nm² by 25 Å, with a dipole correction. Its k-mesh is 2×2 shifted for structures and 3×3 for energies, which are extrapolated from a Gaussian smearing of 0.2 eV. Each energy had a search for lower electronic states. rev-vdW-DF2's also tested for a magnet, and the other methods have spin only where it found one. Free molecules and solids were relaxed in rev-vdW-DF2 too, in cells and meshes of their own, and each method has one cutoff for them and the slab. Atoms count as bonded within 1.22 times the sum of their covalent radii plus 0.1 Å, and hollows of different stacking aren't told apart. Wavenumbers are with the slab held still, so by the reduced mass the stretch of a bond to one of its atoms is too low, by up to about half where that atom is much the lighter.", "search": "The learned potential PET-MAD relaxed 112 starts, which were made by docking it at random sites. It then tried 64 changes to the lowest. Another learned potential relaxed 144 more starts. DFT relaxed 5 of the proposed structures.", "known_errors": ["Against 9 binding energies of H, O and small molecules on Ru, Rh and Ir, derived from measurements, the mean absolute error was 0.33 eV (29% of the mean size) in rev-vdW-DF2, 0.49 (43%) in r²SCAN+rVV10, 0.33 (29%) in optB88-vdW and 0.29 (25%) in RPBE. In rev-vdW-DF2, all of them were too strong. RPBE's error is mostly that of NH₃ and two alkanes, which it binds too weakly or not at all. In rev-vdW-DF2, 7 differences between them of over 0.2 eV (0.61 on average) were 25% off, and 100% had the right sign. So rev-vdW-DF2 missed our pass mark (0.2 eV and 25%, with differences under 50% off and 85% right in sign). Trends between faces are barely tested. No measured case had a halogen, a precursor or a large ligand, or was on Mo or a compound.", "In all 26 whole reactions that were checked against tabulated enthalpies (of metal halides, carbonyls and RuO₄), all four methods put the way from the gaseous precursor to the film too far uphill, by a mean 1.6 to 1.9 eV a molecule (47% to 57% of the mean size). Their spread doesn't show this error, and how it's shared among the steps is unknown.", "A random 75 early fragments were searched again, about three times as hard and from another seed. In rev-vdW-DF2 that found a state over 0.1 eV lower (3% of a mean formation energy) in 6 of them, by at most 0.8 eV. The larger ones among them had had about 50 to 65 starts on PET-MAD, where later ones have 112."], "first_starts_that_became_something_else_on_PET-MAD": {"AlHCl* + Cl*": 12, "AlCl2* + H*": 3, "AlCl* + Cl* + H*": 1}, "adsorption_energy_eV": {"reaction": "AlHCl2(g) → AlHCl2*", "rev-vdW-DF2": -2.39, "r²SCAN+rVV10": -2.51, "optB88-vdW": -2.46, "RPBE": -1.69, "range": "0.82 eV, 36% of their mean size (0.12 eV without RPBE)", "signs": "agree"}, "formation_energy_eV": {"reaction": "Al(solid) + 2 HCl(g) → AlHCl2* + 0.5 H2(g)", "rev-vdW-DF2": -4.06, "r²SCAN+rVV10": -4.19, "optB88-vdW": -4.37, "RPBE": -3.32, "range": "1.05 eV, 26% of their mean size (0.31 eV without RPBE)", "signs": "agree"}, "desorption": {"about": "Whole, by detailed balance with an ideal gas, assuming that every collision sticks with no barrier, on 15 sites a nm². It may react sooner. The adsorbate's atoms vibrate harmonically on a rigid slab, with imaginary modes and those under 50 cm⁻¹ raised to that, which understates the entropy of what is loosely bound.", "°C": [200, 300, 400], "rev-vdW-DF2_zero_point_change_on_adsorbing_eV": 0.01, "free_energy_of_adsorption_at_10_Pa_eV": {"rev-vdW-DF2": [-1.1, -0.84, -0.59], "r²SCAN+rVV10": [-1.22, -0.96, -0.71], "optB88-vdW": [-1.17, -0.91, -0.66], "RPBE": [-0.4, -0.14, 0.11]}, "log10_rate_constant_per_s": {"rev-vdW-DF2": [-7.8, -3.5, -0.6], "r²SCAN+rVV10": [-9.0, -4.6, -1.4], "optB88-vdW": [-8.6, -4.2, -1.1], "RPBE": [-0.4, 2.6, 4.7], "range": [8.6, 7.2, 6.1], "range_without_RPBE": [1.2, 1.1, 0.8]}}, "in_rev-vdW-DF2": {"bonded": "Al to 1 Al; Cl to 1 Al (×2)", "bonds_to_the_slab_Å": {"Al1–Al(s)": [2.54], "Cl2–Al(s)": [2.38], "Cl3–Al(s)": [2.38]}, "own_bonds_Å": {"Al1–Cl2": 2.35, "Al1–Cl3": 2.35, "Al1–H4": 1.59}, "bader_charge_e": -1.28, "bader_charges_e": {"Al1": 1.18, "Cl2": -0.88, "Cl3": -0.89, "H4": -0.69}, "work_function_eV": {"clean": 3.87, "with_it": 4.38}, "largest_move_of_a_slab_atom_Å": 0.28, "wavenumbers_cm-1": "62 75 89 119 171 185 250 283 294 511 541 1860", "poses_and_their_eV_above_it_on_the_structures_mesh": [["Al to 1 Al; Cl to 1 Al (×2)", 0.0], ["Al to 2 Al; Cl to 1 Al; H to 1 Al", 0.06], ["Al to 2 Al; Cl to 1 Al; H to 1 Al", 0.2], ["Al to 2 Al; Cl to 1 Al; H to 1 Al", 0.27], ["Al to 4 Al; Cl to 1 Al; H to 1 Al", 0.35]], "structure_Å": "Al1 0.00 0.00 2.56; Cl2 0.85 -2.19 2.53; Cl3 -2.33 -0.29 2.53; H4 0.31 0.52 4.03; Al(s) 0.33 0.56 0.10; Al(s) 0.85 -2.43 0.16; Al(s) -2.54 -0.41 0.16"}, "run_times": ["a search for a fragment's poses with the learned potential PET-MAD (94 atoms): 365 s on 16 vCPUs (Intel Xeon).", "relaxations with a learned potential, and not DFT (94 atoms): 13 s on one shared H100.", "rev-vdW-DF2 relaxation of a slab, 6 runs (90 to 94 atoms): 31 to 174 s each on 16 vCPUs (AMD EPYC, Intel Xeon).", "rev-vdW-DF2 single point on a slab, with a search for lower electronic states, 4 runs (90 to 94 atoms): 43 to 650 s each on 16 vCPUs (Intel Xeon).", "r²SCAN+rVV10 single point on a slab, with a search for lower electronic states, 2 runs (90 to 94 atoms): 129 to 135 s each on 16 vCPUs (AMD EPYC).", "optB88-vdW single point on a slab, with a search for lower electronic states, 2 runs (90 to 94 atoms): 32 to 103 s each on 16 vCPUs (AMD EPYC, Intel Xeon).", "RPBE single point on a slab, with a search for lower electronic states, 2 runs (90 to 94 atoms): 42 to 51 s each on 16 vCPUs (AMD EPYC, Intel Xeon).", "rev-vdW-DF2 force constants of an adsorbate by finite differences in the DFT code (94 atoms): 486 s on 16 vCPUs (AMD EPYC)."]}